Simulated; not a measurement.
{"formula": "RbK2OsO4", "space_group": "I-4m2", "property": "effective masses", "method": {"name": "r²SCAN without spin–orbit coupling or phonons, as the bare bands' conductivity masses, averaged over each edge's carriers at 300 K", "program": "The DFT code and BoltzTraP2 26.3.1"}, "notes": ["A carrier's mass is the harmonic mean over directions.", "The distance to the next band is the least at one k-point, among the states within 0.1 eV of the edge.", "The masses are averaged over magnetic domains.", "Spin–orbit coupling on its heavy atoms can change the masses markedly.", "The moments are held in their order, which a real crystal may have lost at 300 K. Another order, even of nearly the same energy, can halve or double a heavy mass.", "The remaining notes are on the crystal's structure and ground state.", "The magnetic orders were compared without spin–orbit coupling, which is strong on Os, and can change which is lowest.", "r²SCAN can choose the wrong magnetic order, or give one to a crystal that really has none."], "caution": "Some of these results are doubtful; see the notes after them.", "values": {"electron_mass_mₑ": 13, "electron_masses_by_direction_mₑ": {"in the ab plane": 10, "along c": 26}, "electron_density_of_states_mass_mₑ": 9.0, "effective_density_of_conduction_states_at_300_K_per_cm3": 6.8e+20, "distance_to_the_next_conduction_band_of_its_spin_eV": 0.2, "hole_mass_mₑ": 20, "hole_masses_by_direction_mₑ": {"in the ab plane": 24, "along c": 16}, "hole_density_of_states_mass_mₑ": 16, "effective_density_of_valence_states_at_300_K_per_cm3": 1.6e+21, "distance_to_the_next_valence_band_of_its_spin_eV": 1.6}, "structure": {"cell": {"a": 6.359, "c": 7.345}, "sites": [["Rb", "2a", 0, 0, 0], ["K", "2b", 0, 0, 0.5], ["K", "2c", 0, 0.5, 0.25], ["Os", "2d", 0, 0.5, 0.75], ["O", "8h", 0.2957, 0.7957, 0.25]], "relaxed_in": "r²SCAN", "starting_structure": "a calculated one from the Alexandria database"}, "ground_state": {"method": "r²SCAN", "program": "dft", "energy_above_hull_meV_per_atom": 11, "magnetic_order": "antiferromagnetic", "kind_of_order_is_decided_in_this_method": false}, "notes_on_the_results": {"notes": ["The gap of these bands, 0.40 eV, is well under HSE06's, 1.76, but HSE06 can overstate the gaps of such compounds, so either may be the nearer.", "The real crystal may be a metal, without these band edges.", "The magnetic cell is twice as large as the crystal's primitive cell. That folds the bands, so the next band can be the same one, brought from another wavevector.", "The remaining notes are on the crystal's structure and ground state.", "The magnetic order is undecided, since the lowest states are too close to rank with confidence.", "The gap depends on the order: in r²SCAN and on the same k-points, another state, with a net moment of 1.0 μB per formula unit, has a gap that is 0.09 eV narrower.", "A distortion to a lower symmetry strains the crystal by up to 0.9% and shifts atoms by up to 0.03 Å, which is averaged out in the structure that is given.", "Without a U, the gap in r²SCAN of a compound with moments on an open d shell can be several times too narrow."], "on_the_method": {"known_error": "We have no test on magnets or on bands as narrow as its electrons' and holes', whose masses depend strongly on the functional, and whose real carriers often hop as small polarons."}}, "run_times": {"this_property": ["r²SCAN single point with band energies, 4 runs (16 atoms, 144 k-points, spin-polarised): from 13 s (bands at 42 k-points) to 79 s (bands at 320 k-points) on 16 vCPUs (AMD EPYC), summing to 3.0 min.", "BoltzTraP2, band interpolation and Boltzmann transport (16 atoms, 8 bands, 171 irreducible k-points): 4 s on 4 vCPUs (Intel Xeon).", "Together these used 48 vCPU-minutes."]}}